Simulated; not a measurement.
{"formula": "CrRh2Zn", "space_group": "P4/mmm", "property": "optical response and colour of a metal", "method": {"name": "r²SCAN", "program": "dft", "known_error": "In our tests on 21 metals, its reflectance near 633 nm missed the measured one by 4 percentage points in the median, but by 19 to 28 in copper, TiN and AuAl₂, and in an earlier test by 38 in VN."}, "notes": ["The spectrum is that of independent particles, without local fields or spin–orbit coupling. The free electrons' damping isn't calculated, but taken as 0.1 eV. The transitions between bands are smeared by 0.1 eV, and their lifetimes, which would smooth peaks and dips, are left out.", "A reflectance is a flat surface's at normal incidence, and the colour is that of its mirror reflection in daylight. They and ε are means over polarisations. The film is free-standing and has that mean ε, and the sunlight is AM1.5G. The sphere is far smaller than the wavelength, and a value for a range is a mean over photon energy. The dip is the lowest clear local minimum from 390 to 750 nm, and its place is only rough.", "These are the figures of the magnetic order that is given, and can change much with that order. The plasma energy and colour can be far off if the moments are false. Its magnetic order, with its orbitals, has less symmetry than the structure, and so adds to any difference between polarisations. Domains, or warmth, would average that part out.", "The lowest plasmon is taken as the first energy at which ε₁ rises through zero with an ε₂ under 2, or under 5 if that zero is sharp.", "The remaining notes are on the crystal's structure and ground state.", "r²SCAN puts the magnetic metals Cr, Fe and Co too low in energy beside many of their compounds, so one that has been made can seem unstable, most of all where that element is among its competing phases.", "r²SCAN can give a metal moments that are too large, or that the real one lacks, and can choose the wrong order."], "caution": "The crystal's structure or ground state is in some doubt; see the notes after the results.", "values": {"unscreened_plasma_energy_of_free_electrons_eV": 3.23, "polarisation_of_plasmon_and_onset": "across c", "lowest_plasmon_eV": null, "interband_onset_eV": null, "reflectance_percent": {"450 nm": 57, "550 nm": 64, "633 nm": 63, "650 nm": 64}, "permittivity_at_633_nm": {"ε1": -2.7, "ε2": 34}, "dip_in_reflectance": {"wavelength_nm": 400, "reflectance_percent": 55}, "interband_ε2": {"0.5 eV": 64, "0.75 eV": 51, "1 eV": 44, "1.25 eV": 37, "1.5 eV": 39, "2 eV": 33, "3 eV": 18, "5 eV": 7.1}, "plasmonic_quality_−ε1/ε2_at_633_nm": 0.08, "colour_CIELAB": {"L*": 83, "a*": -1, "b*": 5, "C*": 5}, "sunlight_absorbed_by_an_opaque_piece_percent": 38, "daylight_through_a_10_nm_film_percent": 15, "width_of_hyperbolic_range_eV": null, "absorption_of_a_small_sphere_in_water_um2_per_um3": {"400 to 700 nm": 12, "700 to 1350 nm": 3.4}, "mean_interband_ε2_from_800_to_2500_nm": 46}, "structure": {"cell": {"a": 3.003, "c": 5.965}, "sites": [["Cr", "1a", 0, 0, 0], ["Rh", "2h", 0.5, 0.5, 0.2475], ["Zn", "1b", 0, 0, 0.5]], "relaxed_in": "r²SCAN", "starting_structure": "a guess, made by putting other elements into a known structure and scaling its cell"}, "ground_state": {"method": "r²SCAN", "program": "dft", "energy_above_hull_meV_per_atom": 12, "magnetic_order": "antiferromagnetic"}, "notes_on_the_results": {"notes": ["The free electrons' plasma energy is 3.23 eV (3.7 across c and 2.0 along c). The plasmon is given for light polarised across c, where the crystal conducts best. That polarisation's ε₁ first rises through zero at 0.84 eV, but with an ε₂ of 38 that is too damped to count as a plasmon. That polarisation has no plasmon up to 24 eV.", "For light polarised across c, the ε₂ of the transitions between bands is already over 1 at 0.3 eV, the lowest energy that is looked at, so no onset is given.", "At 633 nm, by axis, ε is 1.0 + 34i across c and −10 + 33i along c. Depending on the polarisation, it reflects 62% across c and 67% along c, a contrast of 6 points by the unrounded values.", "The absorption of a small sphere of it in water has no strong, clear peak between 0.5 and 5 eV, but rises to 75 μm² per μm³ by 5 eV. The sphere's plasmon needs ε₁ near −3.5 and a small ε₂.", "From 0.3 eV, the lowest energy that is looked at, to 1.07 eV, ε₁ is negative for one polarisation and positive for another, and that is the widest of several such stretches. But to count as hyperbolic it has to be larger in size than ε₂ in both, and no such range is 0.05 eV wide. Within that stretch it comes nearest at 0.37 eV, where ε is −69 + 110i across c and 54 + 65i along c.", "The order of its spins splits polarisations that the structure makes alike, so its contrast between polarisations and any hyperbolic range may owe something to that order, and aren't given as values.", "The remaining notes are on the crystal's structure and ground state.", "The crystal's relaxation moved far from the starting structure.", "The crystal lies 12 meV per atom above another structure of this formula, one built by analogy in space group Fm-3m.", "In its magnetic order, a distortion strains the crystal by up to 1.7%, which is averaged out in the structure that is given."]}, "run_times": {"this_property": ["r²SCAN single point with independent-particle optics (8 atoms, 792 k-points, 396-point k-mesh for the optics, 126 bands, k·p interpolation between the k-points, spin-polarised): 1.8 min on 16 vCPUs (Intel Xeon)."]}}